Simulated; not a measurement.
{"formula": "Sc2NiZn", "space_group": "P4/mmm", "property": "electric field gradients and quadrupole couplings", "method": {"name": "r²SCAN", "program": "our DFT code", "known_error": "In our tests on 74 crystals, 83 quadrupole couplings of various elements lay typically 10% from the measured ones, and within 25% four times in five, though small ones can be far off."}, "notes": ["The gradients are for atoms at rest. Vzz is the tensor's principal value of largest size. A coupling is the size of eQVzz/h, for the isotope's tabulated quadrupole moment Q (Stone, IAEA, INDC(NDS)-0833, 2021).", "The gradient at Ni is less sure than the known error says. In our repeats of gradients over 0.3 × 10²¹ V/m² that passed our other checks, our DFT code's and VASP's sizes differed by over a quarter at 17 of 48 sites of Ni and 12 of 44 of Ir, against 4% of all others."], "caution": "Some of these results are doubtful; see the notes after them.", "values": {"sites": {"Sc": {"Vzz_1e21_V_per_m2": 0.72, "asymmetry": 0.09, "Vzz_axis": "at right angles to c", "isotope": "45Sc", "quadrupole_coupling_size_MHz": 3.85, "highest_NQR_line_MHz": 0.824}, "Ni": {"Vzz_1e21_V_per_m2": 0.98, "asymmetry": 0.0, "isotope": "61Ni", "quadrupole_coupling_size_MHz": 3.84, "highest_NQR_line_MHz": 1.92}, "Zn": {"Vzz_1e21_V_per_m2": -1.01, "asymmetry": 0.0, "isotope": "67Zn", "quadrupole_coupling_size_MHz": 2.98, "highest_NQR_line_MHz": 0.894}}}, "structure": {"cell": {"a": 4.562, "c": 3.259}, "sites": [["Sc", "2e", 0, 0.5, 0.5], ["Ni", "1a", 0, 0, 0], ["Zn", "1c", 0.5, 0.5, 0]], "relaxed_in": "r²SCAN", "starting_structure": "a calculated one from the Alexandria database"}, "ground_state": {"method": "r²SCAN", "program": "our DFT code", "energy_above_hull_meV_per_atom": 30, "magnetic_order": "none"}, "notes_on_the_results": {"notes": ["Among the atoms of Sc, Vzz lies along 2 different directions.", "At Ni and Zn, a coarser mesh of k-points may change the gradient by up to a quarter, or by 0.04 × 10²¹ V/m² where it is small.", "The remaining notes are on the crystal's structure and ground state.", "The crystal lies 30 meV per atom above another structure of this formula, one from Alexandria in space group P4/mmm too but with its atoms arranged differently."]}, "run_times": {"this_property": ["Our DFT code, r²SCAN single point with electric field gradients (4 atoms, 14,994 k-points): 9 s on 16 vCPUs (AMD EPYC).", "Our DFT code, r²SCAN single point with electric field gradients (4 atoms, 5,508 k-points): 31 s on 4 vCPUs (Intel Xeon).", "Together these used 4.5 vCPU-minutes."]}}